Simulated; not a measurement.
{"formula": "TaMnGe", "space_group": "P-62m", "property": "vacancy", "of": {"defect": "Ge vacancy", "site": ["Ge", "1a", 0, 0, 0], "charge": 0}, "method": {"name": "r²SCAN supercell, relaxed in a fixed cell", "program": "dft", "known_error": "In 25 pure metals the vacancy's energy was 0.3 eV from the measured one on average and up to 1.1 eV off; no alloy or metallic compound was checked, and of magnetic compounds only two oxides, whose O vacancies were 0.3 and 0.9 eV too high."}, "notes": ["It is in a ferrimagnetic supercell of 54 atoms that repeats every 9.7 Å.", "In the compound the chemical potential of Ge is at most its element's, and wherever it is lower, the vacancy costs less by as much.", "An element's sites are numbered in the order in which the structure lists them.", "The values leave out spin–orbit coupling.", "The remaining notes are on the crystal's structure and ground state.", "A non-collinear magnetic order, of which none was calculated, may be lower.", "r²SCAN can give a metal moments that are too large, or that the real one lacks, and can choose the wrong order.", "r²SCAN's large moments on Mn made several metals' volumes over 5% too large in our tests."], "caution": "The crystal's structure or ground state is in some doubt; see the notes after the results.", "values": {"formation_energy_with_its_atom_put_in_its_element_eV": 2.15, "the_same_with_no_atom_moved_eV": 3.04, "element_as": "Ge (space group Fd-3m)", "change_of_net_moment_muB": 0.0}, "structure": {"cell": {"a": 6.597, "c": 3.576}, "sites": [["Ta", "3f", 0.4116, 0, 0], ["Mn", "3g", 0.7469, 0, 0.5], ["Ge", "1a", 0, 0, 0], ["Ge", "2d", "1/3", "2/3", 0.5]], "relaxed_in": "r²SCAN", "starting_structure": "a calculated one from the Materials Project"}, "ground_state": {"method": "r²SCAN", "program": "dft", "energy_above_hull_meV_per_atom": 0, "magnetic_order": "ferrimagnetic", "kind_of_order_is_decided_in_this_method": false}, "notes_on_the_results": {"notes": ["Of the sites that DFT relaxed, the cheapest is Ge1.", "Relaxing moves the nearest atoms: 6 Mn by 0.26 Å inwards on average; 3 Ta by 0.07 Å outwards on average. The distances that shorten by 0.4 Å or more, to under 3.6 Å, are 2 Mn–Mn from 3.58 to 3.01 Å and 1 Mn–Mn from 3.58 to 3.12 Å.", "A learned potential (PET-OMat) gave DFT its first guesses, and found no other low minimum by pushing the atoms around this vacancy. From the undistorted crystal, DFT reached the same energy. Also relaxed: Ge2, 1.39 eV higher (its largest move is Mn's 0.18 Å). That comparison is only on the relaxation's coarser k-points.", "The remaining notes are on the crystal's structure and ground state.", "The magnetic order is undecided, since most of the net moment is that of Mn spins, alone or in chains or layers, on which the other spins' couplings largely cancel, and no order was obtained that differs only in that these alternate.", "In its magnetic order, a distortion shifts atoms by up to 0.02 Å, which is averaged out in the structure that is given."]}, "run_times": {"this_property": ["The learned potential PET-OMat, relaxations of a supercell with a vacancy (53 atoms, 2 defect positions): 34 s on 16 vCPUs (Intel Xeon).", "r²SCAN relaxation in a fixed cell, 4 runs (24 k-points, spin-polarised): from 1.7 min to 2.9 min (both of those: 53 atoms, 5 steps) on 16 vCPUs (AMD EPYC), summing to 9.0 min.", "r²SCAN single point (9 atoms, 1,050 k-points, spin-polarised): 5 s on one H100 GPU.", "r²SCAN single point (9 atoms, 144 k-points, spin-polarised): 48 s on 4 vCPUs (Intel Xeon Platinum 8488C).", "r²SCAN single point, 3 runs (53 atoms, spin-polarised): from 70 s (24 k-points) to 4.8 min (175 k-points) on 16 vCPUs (AMD EPYC), summing to 7.5 min.", "Together these used 4.6 vCPU-hours and 5 s of an H100.", "Its runs, timed or not, include those on the perfect crystal, but not any shared ones behind its element's energy."]}}